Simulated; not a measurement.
{"formula": "La2ScVS6", "space_group": "P2_1/c", "property": "phonon spectrum", "method": {"name": "harmonic phonons by finite displacements in r²SCAN", "program": "The DFT code for the forces and phonopy 4.13 for the interpolation, with our own scripts for the force constants and sums", "known_error": "In our tests of r²SCAN on magnetic insulators, mostly with a U, the highest optical frequency at Γ, without any longitudinal shift, was typically 1% from the measured one and at worst 35% (17 crystals), and the entropy, which lacks the spins' part, up to 22% too low (4)."}, "notes": ["The force constants are from frozen waves at 8 distinct wavevectors, on a superlattice that is at least 12 Å across.", "The sums over the modes are given whether or not the crystal survives to each temperature, and leave out anharmonicity, thermal expansion and the spins' part.", "An instability between the calculated wavevectors could be missed, as could a weak one to a uniform strain.", "The Debye temperature is that of a Debye spectrum with the same mean frequency, and can lie far from the usual one, which rests on the sound waves.", "The dispersion's lines are in the reciprocal axes of the conventional cell, and run from Γ up to the wave that doubles the primitive cell. A point with * is interpolated, which is least sure for the lowest branches, and can make a real mode imaginary. Without the LO–TO splitting, its longitudinal modes may be too low at ζ = 0, and any interpolated point is less sure.", "Wavevectors q are in the reciprocal axes of the conventional cell.", "The remaining notes are on the crystal's structure and ground state.", "r²SCAN can choose the wrong magnetic order, or give one to a crystal that really has none."], "caution": "Some of these results are doubtful; see the notes after them.", "values": {"has_imaginary_modes": false, "highest_frequency_cm-1": 371, "optical_frequencies_at_gamma_cm-1": [65, 74, 82, 82, 88, 89, 96, 102, 110, 112, 112, 114, 123, 135, 143, 155, 155, 163, 164, 168, 172, 175, 180, 184, 189, 193, 194, 206, 206, 208, 213, 215, 219, 219, 234, 239, 246, 248, 252, 257, 261, 263, 266, 267, 271, 278, 279, 285, 286, 292, 300, 308, 316, 320, 329, 343, 360], "frequencies_at_zone_boundary_cm-1": {"q = (1/2, 0, 0)": [38, 53, 61, 68, 68, 72, 73, 74, 79, 84, 89, 91, 148, 149, 150, 151, 154, 157, 158, 162, 166, 169, 172, 175, 176, 179, 181, 181, 192, 192, 194, 205, 209, 212, 213, 213, 215, 227, 231, 233, 237, 243, 247, 249, 260, 261, 265, 271, 284, 284, 287, 289, 298, 298, 299, 305, 356, 360, 361, 364], "q = (0, 0, 1/2)": [44, 44, 57, 57, 73, 73, 83, 83, 90, 90, 97, 97, 114, 114, 128, 128, 147, 147, 156, 156, 170, 170, 170, 170, 179, 179, 186, 186, 199, 199, 208, 208, 216, 216, 219, 219, 224, 224, 247, 247, 251, 251, 258, 258, 260, 260, 272, 272, 277, 277, 284, 284, 292, 292, 296, 296, 356, 356, 366, 366], "q = (1/2, 1/2, 1/2)": [49, 49, 66, 66, 68, 68, 81, 81, 81, 81, 96, 96, 114, 114, 126, 126, 135, 135, 159, 159, 164, 164, 170, 170, 178, 178, 181, 181, 194, 194, 204, 204, 217, 217, 219, 219, 228, 228, 239, 239, 253, 253, 262, 262, 274, 274, 277, 277, 286, 286, 294, 294, 300, 300, 321, 321, 323, 323, 349, 349], "q = (1/2, 0, 1/2)": [49, 49, 60, 60, 63, 63, 77, 77, 82, 82, 100, 100, 123, 123, 144, 144, 154, 154, 158, 158, 169, 169, 171, 171, 182, 182, 186, 186, 193, 193, 200, 200, 205, 205, 220, 220, 224, 224, 229, 229, 239, 239, 251, 251, 270, 270, 275, 275, 282, 282, 293, 293, 297, 297, 318, 318, 338, 338, 356, 356], "q = (1/2, 1/2, 0)": [53, 53, 59, 59, 70, 70, 73, 73, 86, 86, 91, 91, 124, 124, 133, 133, 157, 157, 158, 158, 162, 162, 167, 167, 179, 179, 186, 186, 194, 194, 201, 201, 218, 218, 227, 227, 231, 231, 235, 235, 243, 243, 251, 251, 270, 270, 277, 277, 284, 284, 290, 290, 293, 293, 297, 297, 352, 352, 355, 355], "q = (0, 1/2, 0)": [56, 56, 70, 70, 76, 76, 82, 82, 87, 87, 92, 92, 112, 112, 144, 144, 153, 153, 156, 156, 158, 158, 171, 171, 176, 176, 178, 178, 189, 189, 201, 201, 210, 210, 224, 224, 235, 235, 240, 240, 248, 248, 256, 256, 266, 266, 276, 276, 281, 281, 285, 285, 299, 299, 318, 318, 345, 345, 356, 356], "q = (0, 1/2, 1/2)": [56, 56, 61, 61, 70, 70, 77, 77, 92, 92, 96, 96, 140, 140, 141, 141, 157, 157, 160, 160, 164, 164, 168, 168, 175, 175, 181, 181, 194, 194, 195, 195, 214, 214, 227, 227, 230, 230, 235, 235, 243, 243, 250, 250, 268, 268, 276, 276, 281, 281, 285, 285, 292, 292, 292, 292, 365, 365, 366, 366]}, "dispersion_cm-1": {"(ζ, 0, 0)": {"ζ = 0": [0, 0, 0, 65, 74, 82, 82, 88, 89, 96, 102, 110, 112, 112, 114, 123, 135, 143, 155, 155, 163, 164, 168, 172, 175, 180, 184, 189, 193, 194, 206, 206, 208, 213, 215, 219, 219, 234, 239, 246, 248, 252, 257, 261, 263, 266, 267, 271, 278, 279, 285, 286, 292, 300, 308, 316, 320, 329, 343, 360], "ζ = 1/4*": [35, 44, 55, 65, 68, 70, 77, 79, 85, 86, 90, 103, 109, 126, 133, 139, 143, 151, 156, 158, 161, 164, 166, 174, 180, 184, 187, 195, 196, 198, 202, 204, 206, 210, 215, 215, 218, 227, 236, 240, 244, 247, 248, 257, 261, 262, 264, 278, 281, 281, 285, 288, 293, 296, 302, 311, 335, 346, 360, 363], "ζ = 1/2": [38, 53, 61, 68, 68, 72, 73, 74, 79, 84, 89, 91, 148, 149, 150, 151, 154, 157, 158, 162, 166, 169, 172, 175, 176, 179, 181, 181, 192, 192, 194, 205, 209, 212, 213, 213, 215, 227, 231, 233, 237, 243, 247, 249, 260, 261, 265, 271, 284, 284, 287, 289, 298, 298, 299, 305, 356, 360, 361, 364]}, "(0, ζ, 0)": {"ζ = 0": [0, 0, 0, 65, 74, 82, 82, 88, 89, 96, 102, 110, 112, 112, 114, 123, 135, 143, 155, 155, 163, 164, 168, 172, 175, 180, 184, 189, 193, 194, 206, 206, 208, 213, 215, 219, 219, 234, 239, 246, 248, 252, 257, 261, 263, 266, 267, 271, 278, 279, 285, 286, 292, 300, 308, 316, 320, 329, 343, 360], "ζ = 1/4*": [31, 40, 57, 70, 74, 77, 84, 84, 85, 89, 93, 105, 115, 116, 122, 136, 139, 142, 153, 157, 158, 165, 167, 171, 176, 184, 186, 189, 190, 195, 199, 204, 208, 211, 219, 224, 233, 234, 244, 246, 247, 251, 251, 258, 261, 264, 267, 272, 278, 287, 287, 288, 293, 303, 306, 317, 319, 346, 352, 360], "ζ = 1/2": [56, 56, 70, 70, 76, 76, 82, 82, 87, 87, 92, 92, 112, 112, 144, 144, 153, 153, 156, 156, 158, 158, 171, 171, 176, 176, 178, 178, 189, 189, 201, 201, 210, 210, 224, 224, 235, 235, 240, 240, 248, 248, 256, 256, 266, 266, 276, 276, 281, 281, 285, 285, 299, 299, 318, 318, 345, 345, 356, 356]}, "(0, 0, ζ)": {"ζ = 0": [0, 0, 0, 65, 74, 82, 82, 88, 89, 96, 102, 110, 112, 112, 114, 123, 135, 143, 155, 155, 163, 164, 168, 172, 175, 180, 184, 189, 193, 194, 206, 206, 208, 213, 215, 219, 219, 234, 239, 246, 248, 252, 257, 261, 263, 266, 267, 271, 278, 279, 285, 286, 292, 300, 308, 316, 320, 329, 343, 360], "ζ = 1/4*": [24, 31, 48, 59, 76, 77, 78, 86, 89, 92, 98, 106, 112, 115, 116, 134, 135, 151, 157, 158, 164, 167, 167, 169, 173, 180, 186, 187, 193, 200, 207, 210, 211, 214, 217, 218, 221, 238, 242, 246, 250, 254, 255, 258, 261, 264, 265, 270, 277, 280, 285, 285, 289, 294, 299, 304, 335, 342, 361, 366], "ζ = 1/2": [44, 44, 57, 57, 73, 73, 83, 83, 90, 90, 97, 97, 114, 114, 128, 128, 147, 147, 156, 156, 170, 170, 170, 170, 179, 179, 186, 186, 199, 199, 208, 208, 216, 216, 219, 219, 224, 224, 247, 247, 251, 251, 258, 258, 260, 260, 272, 272, 277, 277, 284, 284, 292, 292, 296, 296, 356, 356, 366, 366]}}, "density_of_states": {"bin_width_cm-1": 20, "percent_of_modes": [0, 0, 4, 8, 7, 2, 4, 8, 9, 8, 7, 8, 8, 7, 10, 3, 1, 4, 2]}, "mean_frequency_cm-1": 197, "mean_frequency_by_element_cm-1": {"La": 100, "Sc": 212, "V": 204, "S": 226}, "debye_temperature_of_the_mean_frequency_K": 378, "widest_gap_cm-1": 0, "zero_point_energy_meV_per_atom": 36.7, "vibrational_free_energy_meV_per_atom": {"50 K": 36, "100 K": 33, "200 K": 17, "298 K": -10, "600 K": -133, "1000 K": -356}, "vibrational_entropy_J_per_K_mol_atoms": {"50 K": 2.8, "100 K": 9.3, "200 K": 21.5, "298 K": 30.3, "600 K": 46.9, "1000 K": 59.5}, "isochoric_heat_capacity_J_per_K_mol_atoms": {"50 K": 5.6, "100 K": 13.6, "200 K": 20.8, "298 K": 22.9, "600 K": 24.4, "1000 K": 24.7}, "isochoric_specific_heat_at_298_K_J_per_g_K": 0.404, "mean_on_site_force_constant_N_per_m": {"La": 104, "Sc": 133, "V": 141, "S": 106}, "rms_displacement_along_one_axis_at_298_K_Å": {"La": 0.096, "Sc": 0.086, "V": 0.083, "S": 0.094}, "rms_displacement_along_one_axis_at_0_K_Å": {"La": 0.039, "Sc": 0.046, "V": 0.044, "S": 0.052}, "rms_displacement_by_axis_at_298_K_Å": {"La": {"a": 0.106, "b": 0.086, "c": 0.099}, "Sc": {"a": 0.088, "b": 0.087, "c": 0.087}, "V": {"a": 0.084, "b": 0.085, "c": 0.08}, "S": {"a": 0.097, "b": 0.092, "c": 0.094}}}, "structure": {"cell": {"a": 6.491, "b": 7.108, "c": 11.44, "beta": 124.08}, "sites": [["La", "4e", 0.2832, 0.092, 0.7505], ["Sc", "2a", 0, 0, 0], ["V", "2d", 0.5, 0, 0.5], ["S", "4e", 0.1508, 0.0235, 0.2568], ["S", "4e", 0.242, 0.6866, 0.0525], ["S", "4e", 0.3746, 0.1957, 0.0526]], "relaxed_in": "r²SCAN", "starting_structure": "a calculated one from the Alexandria database"}, "ground_state": {"method": "r²SCAN", "program": "dft", "energy_above_hull_meV_per_atom": 14, "magnetic_order": "ferromagnetic"}, "notes_on_the_results": {"notes": ["With so small a gap the electrons are smeared by 0.15 eV, as a metal's are, which can put some of them across it.", "The band gap in r²SCAN is too small for Born charges, so the LO–TO splitting is left out near Γ, and the top of each band of modes may be too low. So may the highest frequency, and any gap between the bands may be too wide or not be real.", "The zone's boundary is listed only where a wave doubles the cell. The softest mode there has 67% of its kinetic energy on La and 27% on S, and moves the atoms mostly along a.", "The spectrum has no gap wider than 6 cm⁻¹.", "The forces are those of its calculated ferromagnetic order at 0 K.", "The remaining notes are on the crystal's structure and ground state.", "The gap depends on the magnetic order: on the k-points of the final runs in r²SCAN, an order with opposed spins at +1.4 meV per V has a gap about 0.3 eV wider than the given order's.", "Calculated moments can open a gap as narrow as this crystal's in one that is really a metal, as r²SCAN's do in TaSe₂, though a real gap may also be wider."]}, "run_times": {"this_property": ["r²SCAN single point, 145 runs (spin-polarised): from 38 s (20 atoms, 96 k-points) to 6.6 min (40 atoms, 48 k-points) on 16 vCPUs, summing to 7.2 h.", "phonopy, phonon spectrum and thermal properties from given force constants (20 atoms): 2 s on 4 vCPUs (AMD EPYC).", "phonopy, phonon density of states from given force constants (20 atoms): 2 s on 4 vCPUs (AMD EPYC).", "phonopy, phonon dispersion from given force constants (20 atoms): 2 s on 4 vCPUs (AMD EPYC).", "Together these used 114 vCPU-hours."]}}